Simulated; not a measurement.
{"material": "amorphous SiO₂/largely crystalline HfO₂ with an oxide layer of 75% Sn and 25% C", "family": "dipole layers between amorphous silica and largely crystalline hafnia", "design": {"dopant": "C", "codopant": "Sn", "share": 75}, "added_cations_1e14_per_cm2": {"C": 1.81, "Sn": 5.44}, "method": "Learned potentials made this structure. NEP89 quenched the two films, and PET-MAD relaxed them, and then, with every mass set to 25 u, melted the middle of the stack at 5000 K, held it at 3200 K for 4.5 ps, cooled it to 1400 K in 9 ps and then to 100 K, and relaxed it. r²SCAN at 500 eV (PAW, Γ point, dipole correction) then relaxed it for up to 12 steps, towards 0.12 eV/Å. Atoms tagged 0 stayed where the potentials put them, and those tagged 2 moved as one body. The undoped stacks' and crystalline oxides' values were calculated beforehand in the DFT code, with the same PAW files. A threshold shift is the vacuum step of a blank, which is the same stack with a layer of HfO₂, less this stack's. In trials with C alone, no chain of bonds joined the silica to the hafnia in 12 of 16 cells. The shift of such a cell is that of two separate faces with the oxide between them, and not of a bonded gate stack. About half of the carbon was free CO₂.", "check_against_measurements": "This method missed its check: for six elements, differences between mean shifts were 0.32 V off, where 0.25 was allowed and predicting no change gives 0.44. That supports a large change's direction, and not its size. The other quantities are unchecked. No measured shift was compared for C. No measured shift was compared for Sn.", "limits": "There is no silicon channel, gate metal or fixed charge, and the layer was put at the interface by hand. The potentials have no explicit long-range electrostatics. PET-MAD's energies favour large dipoles more than r²SCAN's do, so it probably exaggerates differences between layers. The slab's free faces can set its gap. The melt's height is fixed by an assumed volume for each oxide, which the added thickness mostly repeats.", "note": "This is one small glass. Its step scatters from glass to glass by 0.6 to 1.2 V, depending on the layer, so only the mean of many is a prediction. A state's shares are as the DFT code divides it among the atoms, and another division would give other shares.", "zero_of_the_shifts": "The blank only adds HfO₂ to HfO₂, which should shift nothing, yet its vacuum step lies 0.26 ± 0.05 V from that of the stack with no layer, for an unknown cause. So the zero of these shifts is unsure by about that much, and those from the blank were mostly more negative than the measured ones. This layer's mean shift is negative from the blank and positive from the stack with no layer, so the calculation doesn't show which way it moves a threshold.", "threshold_shift_of_all_cells_V": {"mean": -0.036, "standard_error": 0.083, "cells": 109, "mean_from_the_stack_with_no_layer": 0.243}, "r2SCAN": {"vacuum_step_hafnia_less_silica_eV": -1.531, "slab_gap_eV": 2.546, "highest_filled_state_shares": {"O": 0.95, "Si": 0.0, "Hf": 0.05, "Sn": 0.0, "C": 0.0}, "lowest_empty_state_shares": {"O": 0.55, "Si": 0.0, "Hf": 0.03, "Sn": 0.41, "C": 0.0}, "threshold_shift_V": 0.142, "largest_force_left_eV_per_angstrom": 1.79, "dopants": {"C": {"effective_coordination_number": 2.0, "oxygen_bond_angstrom": 1.164, "share_of_its_oxygens_on_Si": 0.0, "share_of_its_oxygens_on_Hf": 0.0}, "Sn": {"effective_coordination_number": 4.54, "oxygen_bond_angstrom": 2.007, "share_of_its_oxygens_on_Si": 0.12, "share_of_its_oxygens_on_Hf": 0.53}}, "Si_O_Si_bridges": 47, "oxygens_on_one_Si": 2, "O_O_bonds": 0}, "structure_from_the_learned_potentials": {"cell_angstrom": [10.5, 10.5, 30.0], "elements": "O O O Si O O Si Si O O O O O O Si O O Si Si O O O Si O O Si Si Si Si O O O Si Si O O O O O O O O O Si O Si O O O O O O Si Si Si O Si O Si O Si O O Si O Si Si O O O O O O O Hf O O O Hf O O O Hf O O O O Hf Hf Hf O Hf Hf Hf O Hf Hf O Hf O Hf Hf O O O Hf Hf O O O O O Hf O O O Hf O O O Hf Hf O Hf O Hf Hf O O O O O O O O O Hf O O O O O O O O Sn Sn O O Sn O O O O Sn O O Sn O Sn O O C O O O O C", "tags": "001010111011001110000110000011110101011110001100110011000111111100001100212122211211121222112121112111212212211112122212222121111112221122221212111111111111111111111111", "positions_angstrom": [[1.993, 1.491, 9.028], [4.124, 2.274, 7.631], [1.741, 9.453, 12.35], [9.264, 4.665, 6.107], [8.613, 8.973, 10.191], [5.684, 2.677, 5.6], [4.764, 10.133, 9.671], [3.828, 4.17, 11.238], [8.133, 1.013, 10.368], [8.797, 4.752, 7.661], [7.328, 8.494, 12.421], [0.968, 5.74, 9.846], [2.145, 7.383, 8.091], [10.11, 0.345, 8.783], [6.429, 5.488, 10.609], [9.886, 8.32, 12.51], [3.548, 3.628, 9.764], [0.971, 0.713, 8.02], [4.201, 2.12, 6.025], [4.209, 0.537, 5.663], [8.827, 8.846, 6.116], [4.473, 3.005, 12.139], [8.682, 10.372, 9.364], [0.707, 1.694, 6.738], [6.186, 9.282, 6.096], [2.077, 8.446, 6.858], [9.853, 7.606, 6.426], [4.667, 9.713, 6.484], [4.914, 1.496, 11.818], [2.662, 4.1, 16.012], [7.551, 4.98, 11.671], [6.583, 4.614, 9.242], [0.854, 7.152, 9.056], [8.845, 4.022, 11.456], [7.365, 2.613, 7.73], [4.91, 5.373, 11.154], [4.688, 10.034, 8.072], [3.535, 9.412, 10.454], [1.371, 6.804, 12.25], [0.765, 8.298, 10.195], [3.874, 0.505, 12.558], [10.065, 7.369, 8.052], [2.804, 2.816, 5.452], [7.881, 3.848, 8.648], [4.83, 1.177, 10.211], [7.977, 1.299, 11.96], [1.689, 9.894, 7.463], [1.978, 3.761, 7.729], [10.228, 4.718, 11.906], [6.785, 7.005, 10.245], [3.549, 8.567, 6.183], [7.71, 10.076, 8.12], [3.336, 9.542, 12.078], [1.104, 5.432, 11.45], [2.926, 2.761, 8.598], [8.186, 3.61, 5.434], [1.425, 3.113, 6.344], [6.082, 9.46, 10.284], [8.652, 9.13, 13.138], [8.772, 0.2, 12.808], [7.196, 8.443, 10.802], [8.645, 2.71, 12.361], [6.417, 1.309, 12.346], [0.809, 8.26, 11.815], [9.304, 6.249, 5.69], [7.235, 2.443, 6.108], [7.643, 9.903, 6.509], [7.726, 0.898, 5.817], [8.874, 3.566, 9.896], [2.386, 4.542, 11.848], [0.268, 4.088, 5.773], [0.856, 7.983, 5.875], [8.3, 4.797, 24.514], [9.363, 8.275, 20.844], [1.756, 3.044, 24.138], [6.693, 2.948, 18.817], [8.298, 1.298, 24.51], [0.284, 10.045, 22.753], [9.67, 8.294, 23.039], [4.093, 1.257, 20.924], [5.229, 8.491, 17.082], [0.282, 3.046, 22.751], [5.363, 1.312, 19.324], [7.738, 8.389, 17.046], [9.388, 4.775, 20.897], [3.007, 10.052, 22.555], [6.886, 8.306, 20.481], [1.756, 10.045, 24.14], [1.756, 6.544, 24.134], [7.007, 6.545, 24.142], [1.382, 6.446, 18.948], [2.727, 3.045, 20.438], [4.422, 8.297, 23.036], [2.711, 9.939, 20.484], [3.05, 8.297, 24.506], [8.139, 10.076, 20.383], [8.016, 6.572, 20.383], [0.869, 1.772, 11.675], [7.003, 3.044, 24.139], [7.842, 1.389, 16.358], [8.085, 3.0, 20.435], [0.198, 4.812, 19.306], [0.608, 1.296, 24.566], [1.404, 3.228, 18.91], [3.051, 4.794, 24.504], [9.67, 1.295, 23.039], [0.208, 1.444, 18.914], [5.859, 8.299, 24.566], [5.532, 3.044, 22.748], [1.612, 1.18, 20.364], [9.402, 1.349, 20.866], [9.404, 3.075, 18.868], [5.358, 4.797, 19.218], [3.009, 6.547, 22.55], [4.148, 8.364, 20.828], [5.535, 6.547, 22.752], [4.418, 1.294, 23.039], [0.609, 4.798, 24.564], [4.061, 10.179, 18.847], [8.258, 10.045, 22.555], [7.006, 10.045, 24.138], [9.668, 4.796, 23.039], [8.301, 8.295, 24.512], [5.361, 8.282, 19.123], [0.61, 8.292, 24.565], [2.721, 6.528, 20.468], [0.195, 8.176, 19.119], [4.166, 6.52, 19.004], [9.357, 6.481, 18.903], [1.787, 9.392, 18.708], [3.014, 9.455, 15.453], [8.257, 6.545, 22.556], [0.285, 6.544, 22.744], [5.858, 4.795, 24.563], [4.188, 3.06, 19.026], [1.601, 4.792, 20.824], [4.421, 4.795, 23.034], [5.856, 1.294, 24.565], [3.004, 3.041, 22.551], [3.049, 1.297, 24.514], [4.132, 4.786, 20.898], [8.254, 3.049, 22.554], [1.555, 8.246, 20.8], [5.537, 10.046, 22.746], [8.778, 8.971, 14.713], [2.685, 10.238, 17.162], [6.734, 10.141, 16.656], [5.246, 1.265, 17.12], [6.872, 4.808, 20.549], [6.533, 6.614, 16.564], [5.349, 6.745, 15.011], [9.618, 10.103, 18.97], [1.158, 2.169, 13.94], [8.312, 5.994, 15.861], [4.668, 8.573, 14.78], [5.867, 4.61, 16.957], [6.063, 9.949, 14.83], [6.548, 2.771, 16.799], [6.592, 6.524, 18.651], [9.324, 7.668, 16.055], [6.674, 10.174, 18.772], [4.113, 8.404, 12.897], [1.62, 4.41, 16.379], [1.316, 1.11, 17.283], [0.356, 8.173, 17.035], [6.884, 1.284, 20.694], [0.566, 4.756, 16.757], [1.01, 1.964, 12.81]]}, "structure_after_r2SCAN": {"cell_angstrom": [10.5, 10.5, 30.0], "elements": "O O O Si O O Si Si O O O O O O Si O O Si Si O O O Si O O Si Si Si Si O O O Si Si O O O O O O O O O Si O Si O O O O O O Si Si Si O Si O Si O Si O O Si O Si Si O O O O O O O Hf O O O Hf O O O Hf O O O O Hf Hf Hf O Hf Hf Hf O Hf Hf O Hf O Hf Hf O O O Hf Hf O O O O O Hf O O O Hf O O O Hf Hf O Hf O Hf Hf O O O O O O O O O Hf O O O O O O O O Sn Sn O O Sn O O O O Sn O O Sn O Sn O O C O O O O C", "tags": "001010111011001110000110000011110101011110001100110011000111111100001100212122211211121222112121112111212212211112122212222121111112221122221212111111111111111111111111", "positions_angstrom": [[1.993, 1.491, 9.028], [4.124, 2.274, 7.631], [1.783, 9.445, 12.324], [9.264, 4.665, 6.107], [8.623, 8.844, 10.116], [5.684, 2.677, 5.6], [4.772, 10.063, 9.679], [3.799, 4.104, 11.281], [8.219, 0.851, 10.503], [8.797, 4.752, 7.661], [7.313, 8.446, 12.393], [0.945, 5.744, 9.851], [2.145, 7.383, 8.091], [10.11, 0.345, 8.783], [6.443, 5.413, 10.665], [9.882, 8.528, 12.478], [3.53, 3.615, 9.786], [0.971, 0.713, 8.02], [4.201, 2.12, 6.025], [4.209, 0.537, 5.663], [8.827, 8.846, 6.116], [4.271, 2.862, 12.19], [8.707, 10.293, 9.371], [0.707, 1.694, 6.738], [6.186, 9.282, 6.096], [2.077, 8.446, 6.858], [9.853, 7.606, 6.426], [4.667, 9.713, 6.484], [4.87, 1.41, 11.841], [2.074, 4.043, 16.463], [7.601, 4.918, 11.698], [6.586, 4.582, 9.274], [0.854, 7.152, 9.056], [8.878, 3.939, 11.456], [7.365, 2.613, 7.73], [4.959, 5.233, 11.26], [4.688, 10.034, 8.072], [3.629, 9.251, 10.507], [1.227, 6.822, 12.251], [0.77, 8.31, 10.181], [4.011, 0.298, 12.629], [10.065, 7.369, 8.052], [2.804, 2.816, 5.452], [7.881, 3.848, 8.648], [4.781, 1.097, 10.239], [7.969, 1.24, 12.052], [1.689, 9.894, 7.463], [1.978, 3.761, 7.729], [10.257, 4.645, 11.901], [6.742, 6.937, 10.29], [3.549, 8.567, 6.183], [7.71, 10.076, 8.12], [3.393, 9.386, 12.127], [1.089, 5.433, 11.449], [2.926, 2.761, 8.598], [8.186, 3.61, 5.434], [1.425, 3.113, 6.344], [6.134, 9.434, 10.248], [8.578, 9.071, 13.21], [8.558, 0.177, 13.101], [7.208, 8.383, 10.778], [8.725, 2.629, 12.373], [6.398, 1.416, 12.331], [0.78, 8.312, 11.798], [9.304, 6.249, 5.69], [7.235, 2.443, 6.108], [7.643, 9.903, 6.509], [7.726, 0.898, 5.817], [8.86, 3.495, 9.893], [2.405, 4.624, 11.886], [0.268, 4.088, 5.773], [0.856, 7.983, 5.875], [7.48, 4.318, 24.786], [8.548, 7.792, 21.158], [0.936, 2.565, 24.41], [5.929, 2.523, 19.141], [7.478, 0.819, 24.782], [-0.536, 9.567, 23.025], [8.85, 7.816, 23.312], [3.29, 0.808, 21.182], [4.642, 7.981, 17.31], [-0.538, 2.568, 23.023], [4.576, 0.829, 19.554], [7.201, 8.088, 17.16], [8.58, 4.296, 21.167], [2.187, 9.573, 22.827], [6.062, 7.867, 20.756], [0.936, 9.566, 24.413], [0.936, 6.065, 24.406], [6.187, 6.066, 24.414], [0.604, 5.938, 19.223], [1.947, 2.564, 20.677], [3.602, 7.818, 23.309], [2.0, 9.482, 20.729], [2.23, 7.818, 24.779], [7.354, 9.606, 20.666], [7.2, 6.119, 20.66], [1.145, 1.856, 11.941], [6.183, 2.566, 24.411], [7.333, 0.951, 16.769], [7.282, 2.544, 20.725], [-0.59, 4.319, 19.596], [-0.212, 0.817, 24.839], [0.609, 2.714, 19.143], [2.231, 4.316, 24.777], [8.85, 0.816, 23.311], [-0.611, 0.979, 19.167], [5.039, 7.82, 24.839], [4.712, 2.565, 23.021], [0.83, 0.644, 20.543], [8.606, 0.89, 21.097], [8.58, 2.632, 19.118], [4.609, 4.35, 19.477], [2.189, 6.068, 22.823], [3.336, 7.835, 21.13], [4.715, 6.068, 23.024], [3.598, 0.816, 23.311], [-0.211, 4.319, 24.836], [3.399, 9.658, 19.181], [7.438, 9.567, 22.828], [6.186, 9.566, 24.411], [8.848, 4.317, 23.312], [7.481, 7.816, 24.784], [4.543, 7.87, 19.371], [-0.21, 7.814, 24.837], [1.956, 6.074, 20.719], [-0.581, 7.671, 19.543], [3.427, 6.064, 19.256], [8.605, 6.056, 19.21], [1.291, 8.513, 19.044], [2.268, 8.629, 15.557], [7.437, 6.066, 22.828], [-0.535, 6.066, 23.017], [5.038, 4.316, 24.836], [3.425, 2.604, 19.277], [0.813, 4.293, 21.078], [3.601, 4.316, 23.307], [5.036, 0.816, 24.837], [2.184, 2.562, 22.824], [2.229, 0.818, 24.787], [3.337, 4.322, 21.142], [7.434, 2.57, 22.827], [0.695, 7.784, 21.146], [4.717, 9.568, 23.018], [8.675, 8.667, 14.753], [1.309, 9.145, 17.166], [6.069, 9.78, 16.961], [4.74, 0.886, 17.39], [6.06, 4.371, 20.833], [5.958, 6.232, 16.853], [4.905, 6.319, 15.196], [8.921, 9.558, 19.303], [1.055, 1.83, 14.266], [7.784, 5.664, 16.122], [4.136, 8.111, 15.004], [5.373, 4.198, 17.217], [5.468, 9.547, 15.126], [6.042, 2.363, 17.137], [5.896, 6.112, 18.911], [8.72, 7.36, 16.166], [5.999, 9.706, 19.025], [3.958, 8.17, 13.015], [0.957, 4.172, 16.735], [0.36, 0.323, 17.558], [-0.185, 7.817, 17.241], [6.075, 0.798, 20.958], [-0.174, 4.358, 16.98], [1.102, 1.844, 13.104]]}, "run_times": ["melt and quench of 2 cells with the learned potential PET-MAD, 64 runs (168 atoms): 2,251 to 5,944 s each on 4 vCPUs (AMD EPYC, Intel Xeon).", "r²SCAN relaxation, 119 runs (168 atoms): 182 to 920 s each on 16 vCPUs (AMD EPYC, Intel Xeon).", "HSE06 single point, 4 runs (168 atoms): 528 to 928 s each on 16 vCPUs (AMD EPYC, Intel Xeon)."]}